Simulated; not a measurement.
{"formula": "W2Co3Rh3", "space_group": "Pm", "property": "plasma frequency and Fermi velocity", "method": {"name": "r²SCAN", "program": "The DFT code and BoltzTraP2 26.3.1", "known_error": "In our tests on 28 metals, its plasma frequencies missed the measured ones by 13% in the median and were mostly too high, most of all in the magnets Fe and FeSn, at 1.7 and 2.6 times the measured."}, "notes": ["BoltzTraP2 interpolated the bands from 680 irreducible k-points. The sums over the Fermi surface are at 300 K, without spin–orbit coupling. The plasma frequency is Drude's, unscreened. All electrons are taken to have one mean free path λ, which isn't calculated. Correlations that make electrons heavier are left out.", "These are the figures of the magnetic order that is given, and can change much with that order.", "The remaining notes are on the crystal's structure and ground state.", "r²SCAN puts the magnetic metals Cr, Fe and Co too low in energy beside many of their compounds, so one that has been made can seem unstable, most of all where that element is among its competing phases.", "r²SCAN can give a metal moments that are too large, or that the real one lacks, and can choose the wrong order."], "values": {"plasma_frequency_eV": 2.65, "rms_fermi_velocity_1e5_m_per_s": 2.44, "resistivity_times_mean_free_path_1e-16_ohm_m2": 19.6, "lowest_plasma_frequency_eV": 2.26, "highest_plasma_frequency_eV": 3.06, "resistivity_times_mean_free_path_along_best_axis_1e-16_ohm_m2": 14.1, "resistivity_times_mean_free_path_along_worst_axis_1e-16_ohm_m2": 24.5}, "structure": {"cell": {"a": 5.295, "b": 4.259, "c": 5.289, "beta": 119.48}, "sites": [["W", "1a", 0, 0, 0], ["W", "1b", 0.3368, 0.5, 0.6785], ["Co", "1a", 0.0114, 0, 0.5229], ["Co", "1a", 0.5028, 0, 0.0097], ["Co", "1b", 0.8477, 0.5, 0.6723], ["Rh", "1a", 0.5146, 0, 0.5151], ["Rh", "1b", 0.3395, 0.5, 0.1656], ["Rh", "1b", 0.8374, 0.5, 0.1779]], "relaxed_in": "r²SCAN", "starting_structure": "a calculated one from the Open Quantum Materials Database"}, "ground_state": {"method": "r²SCAN", "program": "dft", "energy_above_hull_meV_per_atom": 63, "magnetic_order": "antiferromagnetic"}, "notes_on_the_results": {"notes": ["The plasma frequency is 3.06 eV at 7° from [101], 2.57 at 7° from [10−1] and 2.26 along b, with a root mean square of 2.65. On their own k-mesh, these sums have 0.59 states per eV and atom at the Fermi level.", "The resistivity times λ is 14.1 × 10⁻¹⁶ Ω m² along [101], 24.3 along b and 24.5 along [10−1], with a harmonic mean of 19.6."]}, "run_times": {"this_property": ["r²SCAN single point with band energies, 6 runs (16 atoms, 420 k-points, spin-polarised): from 71 s (bands at 105 k-points) to 2.2 min (bands at 320 k-points) on 16 vCPUs (AMD EPYC), summing to 10 min.", "BoltzTraP2, band interpolation and Boltzmann transport, 3 runs (16 atoms, 20 bands): from 4 s (105 irreducible k-points) to 6 s (680 irreducible k-points) on 4 vCPUs (Intel Xeon), summing to 14 s.", "Together these used 2.8 vCPU-hours."]}}